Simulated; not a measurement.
{"formula": "TiTaMoO6", "space_group": "P-31c", "property": "shifts of the vibrations at Γ with pressure", "method": {"name": "harmonic modes at Γ, from force constants by displacements in r²SCAN+U, in cells with 2% less and more volume, with the shape and atoms relaxed, in the same magnetic order", "program": "The DFT code, with our own scripts for the modes and their slopes", "known_error": "We haven't tested a magnet's slopes against measurement, but in 14 insulators without moments, half of 62 measured slopes, all under 10 cm⁻¹ per GPa, were met within 0.4."}, "notes": ["A Grüneisen parameter is −d ln ν/d ln V, and a slope is that times the frequency over the bulk modulus, both at zero pressure and 0 K.", "A line whose frequency is imaginary or zero is given no shift.", "Under 50 cm⁻¹ neither a Grüneisen parameter nor a slope counts as a value, since a small error in the forces can change them much.", "In our tests, two codes' Grüneisen parameters differed by up to 0.15 for lines above 170 cm⁻¹, and mostly by up to 0.4 for those from 90 to 150, and none under 90 was compared. For a line near 90 cm⁻¹ that pressure softens fast, they were −5.9 and −4.4.", "Polar modes are taken at their transverse frequencies.", "A negative frequency is an imaginary one.", "The values leave out spin–orbit coupling.", "The remaining notes are on the crystal's structure and ground state.", "The gap in r²SCAN+U may be too narrow, but a U on Mo or W can also open a gap in a crystal that is really a metal.", "r²SCAN+U can choose the wrong magnetic order, or give one to a crystal that really has none."], "caution": "Some of these results are doubtful; see the notes after them.", "structure": {"cell": {"a": 5.135, "c": 8.986}, "sites": [["Ti", "2c", "1/3", "2/3", 0.25], ["Ta", "2d", "2/3", "1/3", 0.25], ["Mo", "2b", 0, 0, 0], ["O", "12i", 0.0027, 0.3504, 0.1335]], "relaxed_in": "r²SCAN+U (U = 1.4 eV on Ti and 2.7 eV on Mo)", "starting_structure": "a calculated one from the Alexandria database"}, "values": {"highest_mode_slope_cm-1_per_GPa": null, "highest_mode_gruneisen_parameter": null, "least_gruneisen_parameter_of_modes_from_50_cm-1": null, "modes": [{"frequency_cm-1": -27, "symmetry": "A2g", "allowed_in": "neither Raman nor infrared", "gruneisen_parameter": null, "slope_cm-1_per_GPa": null, "kinetic_energy_and_motion": "Ta 70%, Ti 30%"}, {"frequency_cm-1": 41, "symmetry": "A2u", "allowed_in": "infrared", "gruneisen_parameter": null, "slope_cm-1_per_GPa": null, "kinetic_energy_and_motion": "Ti 50%, Ta 42%"}, {"frequency_cm-1": 115, "symmetry": "Eg", "allowed_in": "Raman", "gruneisen_parameter": null, "slope_cm-1_per_GPa": null, "kinetic_energy_and_motion": "Ta 74%, Ti 15%"}, {"frequency_cm-1": 166, "symmetry": "A2g", "allowed_in": "neither Raman nor infrared", "gruneisen_parameter": null, "slope_cm-1_per_GPa": null, "kinetic_energy_and_motion": "Ti 45%, O 34%, Ta 21%"}, {"frequency_cm-1": 172, "symmetry": "Eu", "allowed_in": "infrared", "gruneisen_parameter": null, "slope_cm-1_per_GPa": null, "kinetic_energy_and_motion": "Mo 72%, O 19%"}, {"frequency_cm-1": 204, "symmetry": "Eu", "allowed_in": "infrared", "gruneisen_parameter": null, "slope_cm-1_per_GPa": null, "kinetic_energy_and_motion": "O 35%, Ta 32%, Mo 29%"}, {"frequency_cm-1": 231, "symmetry": "A1u", "allowed_in": "neither Raman nor infrared", "gruneisen_parameter": null, "slope_cm-1_per_GPa": null, "kinetic_energy_and_motion": "Mo 96%"}, {"frequency_cm-1": 231, "symmetry": "A2u", "allowed_in": "infrared", "gruneisen_parameter": null, "slope_cm-1_per_GPa": null, "kinetic_energy_and_motion": "Mo 58%, O 36%"}, {"frequency_cm-1": 241, "symmetry": "Eg", "allowed_in": "Raman", "gruneisen_parameter": null, "slope_cm-1_per_GPa": null, "kinetic_energy_and_motion": "O 91%"}, {"frequency_cm-1": 260, "symmetry": "Eu", "allowed_in": "infrared", "gruneisen_parameter": null, "slope_cm-1_per_GPa": null, "kinetic_energy_and_motion": "O 68%, Mo 22%"}, {"frequency_cm-1": 264, "symmetry": "Eu", "allowed_in": "infrared", "gruneisen_parameter": null, "slope_cm-1_per_GPa": null, "kinetic_energy_and_motion": "O 52%, Mo 45%"}, {"frequency_cm-1": 282, "symmetry": "Eg", "allowed_in": "Raman", "gruneisen_parameter": null, "slope_cm-1_per_GPa": null, "kinetic_energy_and_motion": "O 89%"}, {"frequency_cm-1": 318, "symmetry": "A2u", "allowed_in": "infrared", "gruneisen_parameter": null, "slope_cm-1_per_GPa": null, "kinetic_energy_and_motion": "O 63%, Ti 17%, Mo 15%"}, {"frequency_cm-1": 360, "symmetry": "A2g", "allowed_in": "neither Raman nor infrared", "gruneisen_parameter": null, "slope_cm-1_per_GPa": null, "kinetic_energy_and_motion": "O 85%"}, {"frequency_cm-1": 365, "symmetry": "Eu", "allowed_in": "infrared", "gruneisen_parameter": null, "slope_cm-1_per_GPa": null, "kinetic_energy_and_motion": "Ti 67%"}, {"frequency_cm-1": 369, "symmetry": "Eg", "allowed_in": "Raman", "gruneisen_parameter": null, "slope_cm-1_per_GPa": null, "kinetic_energy_and_motion": "Ti 70%, Ta 15%"}, {"frequency_cm-1": 373, "symmetry": "A1u", "allowed_in": "neither Raman nor infrared", "gruneisen_parameter": null, "slope_cm-1_per_GPa": null, "kinetic_energy_and_motion": "O 99%"}, {"frequency_cm-1": 405, "symmetry": "A2g", "allowed_in": "neither Raman nor infrared", "gruneisen_parameter": null, "slope_cm-1_per_GPa": null, "kinetic_energy_and_motion": "O 100%; stretches Ti–O and Ta–O"}, {"frequency_cm-1": 409, "symmetry": "A1g", "allowed_in": "Raman", "gruneisen_parameter": null, "slope_cm-1_per_GPa": null, "kinetic_energy_and_motion": "O 100%"}, {"frequency_cm-1": 421, "symmetry": "A2u", "allowed_in": "infrared", "gruneisen_parameter": null, "slope_cm-1_per_GPa": null, "kinetic_energy_and_motion": "O 94%; stretches Ti–O"}, {"frequency_cm-1": 421, "symmetry": "Eu", "allowed_in": "infrared", "gruneisen_parameter": null, "slope_cm-1_per_GPa": null, "kinetic_energy_and_motion": "O 99%"}, {"frequency_cm-1": 446, "symmetry": "Eg", "allowed_in": "Raman", "gruneisen_parameter": null, "slope_cm-1_per_GPa": null, "kinetic_energy_and_motion": "O 99%"}, {"frequency_cm-1": 459, "symmetry": "Eu", "allowed_in": "infrared", "gruneisen_parameter": null, "slope_cm-1_per_GPa": null, "kinetic_energy_and_motion": "O 95%; stretches Ti–O"}, {"frequency_cm-1": 463, "symmetry": "Eg", "allowed_in": "Raman", "gruneisen_parameter": null, "slope_cm-1_per_GPa": null, "kinetic_energy_and_motion": "O 99%; stretches Ti–O"}, {"frequency_cm-1": 505, "symmetry": "A2u", "allowed_in": "infrared", "gruneisen_parameter": null, "slope_cm-1_per_GPa": null, "kinetic_energy_and_motion": "O 79%; stretches Ta–O"}, {"frequency_cm-1": 550, "symmetry": "Eu", "allowed_in": "infrared", "gruneisen_parameter": null, "slope_cm-1_per_GPa": null, "kinetic_energy_and_motion": "O 99%; stretches Ta–O"}, {"frequency_cm-1": 579, "symmetry": "Eg", "allowed_in": "Raman", "gruneisen_parameter": null, "slope_cm-1_per_GPa": null, "kinetic_energy_and_motion": "O 99%; stretches Ta–O"}, {"frequency_cm-1": 602, "symmetry": "Eu", "allowed_in": "infrared", "gruneisen_parameter": null, "slope_cm-1_per_GPa": null, "kinetic_energy_and_motion": "O 98%; stretches Ta–O"}, {"frequency_cm-1": 640, "symmetry": "Eg", "allowed_in": "Raman", "gruneisen_parameter": null, "slope_cm-1_per_GPa": null, "kinetic_energy_and_motion": "O 97%; stretches Ta–O"}, {"frequency_cm-1": 645, "symmetry": "A1g", "allowed_in": "Raman", "gruneisen_parameter": null, "slope_cm-1_per_GPa": null, "kinetic_energy_and_motion": "O 100%; stretches Ti–O"}, {"frequency_cm-1": 653, "symmetry": "A1u", "allowed_in": "neither Raman nor infrared", "gruneisen_parameter": null, "slope_cm-1_per_GPa": null, "kinetic_energy_and_motion": "O 99%; stretches Ti–O"}, {"frequency_cm-1": 716, "symmetry": "A2g", "allowed_in": "neither Raman nor infrared", "gruneisen_parameter": null, "slope_cm-1_per_GPa": null, "kinetic_energy_and_motion": "O 82%; stretches Ta–O and Ti–O"}, {"frequency_cm-1": 753, "symmetry": "A1u", "allowed_in": "neither Raman nor infrared", "gruneisen_parameter": null, "slope_cm-1_per_GPa": null, "kinetic_energy_and_motion": "O 99%; stretches Ta–O"}, {"frequency_cm-1": 755, "symmetry": "A1g", "allowed_in": "Raman", "gruneisen_parameter": null, "slope_cm-1_per_GPa": null, "kinetic_energy_and_motion": "O 100%; stretches Ta–O"}], "bulk_modulus_GPa": 185, "percent_change_of_axes_for_1_percent_of_volume": {"a": 0.18, "c": 0.63}}, "ground_state": {"method": "r²SCAN+U", "program": "dft", "energy_above_hull_meV_per_atom": 42, "magnetic_order": "antiferromagnetic"}, "notes_on_the_results": {"notes": ["An imaginary frequency means that in r²SCAN+U the crystal would distort along that vibration. Moving the atoms along the vibration at 27i cm⁻¹ would lower the space group to P-3.", "No shift counts as a value, since the structure is unstable as calculated.", "Its harmonic spectrum, by frozen waves, has a mode of 27i cm⁻¹ at Γ, so the crystal may distort at 0 K, and all of this is for the undistorted structure."]}, "run_times": {"this_property": ["r²SCAN+U relaxation in a fixed cell, 5 runs (18 atoms, 320 k-points, spin-polarised): from 20 s (1 step) to 43 s (4 steps) on 16 vCPUs (AMD EPYC), summing to 2.6 min.", "r²SCAN+U finite-difference Γ-point phonons with their ground state, 3 runs (18 atoms, 75 k-points, spin-polarised): 1.8 to 1.9 min each on 16 vCPUs (AMD EPYC), summing to 5.6 min.", "Together these used 2.2 vCPU-hours."]}}